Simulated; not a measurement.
{"formula": "HgGa2Br8", "space_group": "C2/c", "property": "orbital make-up of the electronic states", "method": {"name": "r²SCAN+rVV10, with Löwdin's projections of the states", "program": "our DFT code", "known_error": "In our tests on 61 crystals, our DFT code and VASP agreed within 0.05 eV on a centre and 1 point on a share nine times in ten, but another choice of orbitals often changes a share by 10 to 60% of itself, and typically moves a centre by 0.1 eV, or by 0.3 for an early metal's d and 0.7 for a metal's p."}, "notes": ["Our DFT code projects the states on free atoms' orbitals, made orthogonal by Löwdin's method, and our own script averages over energy, so counts and shares are approximate.", "A shell's centre is the mean energy of the middle 80% of its filled states, over all its element's atoms, and its marks are the means around their 10% and 90% points. Its count includes its share of the bonds, so a formally empty shell has one too.", "Energies are from the valence-band top, and states are counted down to −17 eV. A shell may have gaps between its marks, so its centre is a mean and needn't be a level. Weight in a distant band can pull a mark far out, and the centre too.", "The shares of the highest filled and the lowest empty state are means over any states that are degenerate with them. Those within 0.3 eV can differ, since a flatter band nearby can outweigh that state.", "These states are calculated without spin–orbit coupling, which would split Br 4p and Hg 5d.", "The remaining notes are on the crystal's structure and ground state.", "The gap of a halide in r²SCAN+rVV10 is typically 25 to 35% too narrow, by our tests."], "caution": "Some of these results are doubtful; see the notes after them.", "values": {"filled_shells": {"Hg 5d": {"electrons_per_atom": 10.0, "centre_eV": -5.61, "lower_mark_eV": -6.0, "upper_mark_eV": -4.4}, "Ga 4s": {"electrons_per_atom": 1.0, "centre_eV": -7.16, "lower_mark_eV": -14.5, "upper_mark_eV": -5.0}, "Ga 4p": {"electrons_per_atom": 1.6, "centre_eV": null, "lower_mark_eV": null, "upper_mark_eV": -1.9}, "Br 4p": {"electrons_per_atom": 5.3, "centre_eV": -1.51, "lower_mark_eV": -4.0, "upper_mark_eV": -0.2}}, "shares_within_0.3_eV_of_the_valence_band_top_percent": {"Br 4p": 96, "Hg 5d": 3, "the rest": 1}, "shares_within_0.3_eV_of_the_conduction_band_bottom_percent": {"Br 4p": 38, "Ga 4p": 2, "Ga 4s": 2, "the rest": 58}, "shares_of_the_highest_filled_state_percent": {"Br 4p": 96, "Hg 5d": 3}, "shares_of_the_lowest_empty_state_percent": {"Br 4p": 34, "Ga 4s": 6, "Ga 4p": 2, "the rest": 57}}, "structure": {"cell": {"a": 18.341, "b": 8.1, "c": 12.582, "beta": 132.72}, "sites": [["Hg", "4e", 0, -0.0192, 0.25], ["Ga", "8f", 0.0886, 0.2656, 0.5334], ["Br", "8f", 0.076, 0.243, 0.1888], ["Br", "8f", 0.0971, 0.2726, 0.7296], ["Br", "8f", 0.1625, 0.0174, 0.5401], ["Br", "8f", 0.1707, 0.4915, 0.5501]], "relaxed_in": "r²SCAN+rVV10", "starting_structure": "a calculated one from the Alexandria database"}, "ground_state": {"method": "r²SCAN+rVV10", "program": "our DFT code", "energy_above_hull_meV_per_atom": 0, "magnetic_order": "none"}, "notes_on_the_results": {"notes": ["Part of Ga 4p lies far down, among the s bands, which pull its lower mark down to −14.4 eV, and can pull its centre too, which comes out at −6.23 eV, so neither is given as a value.", "The rest of the states lies in shells that aren't named, such as most elements' outer s, or in no orbital, as between the atoms. At the conduction-band bottom it is so large that the named shells are a poor description. Most metals' empty p shells aren't projected on, so their neighbours' counts and shares take in part of that weight.", "The remaining notes are on the crystal's structure and ground state.", "The crystal's relaxation moved far from the starting structure."]}, "run_times": {"this_property": ["Our DFT code, r²SCAN+rVV10 single point with density of states (22 atoms, 4×4×4 k-mesh, 8×8×8 k-mesh for the density of states): 61 s on 16 vCPUs (AMD EPYC)."]}}